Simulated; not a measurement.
{"formula": "CaY2In3", "space_group": "P4/mmm", "property": "Bader charges", "method": {"name": "r²SCAN, with Bader's analysis of the density", "program": "our DFT code", "known_error": "In our tests on over 100 crystals, our DFT code's and VASP's mean charges of an element differed by 0.01 e in the median, and by about 0.3 e at most, in perchlorates, where our DFT code's match a calculation with all the electrons."}, "notes": ["Sites are numbered by element in the order of the structure's list, and are given only where an element's atoms differ by 0.05 e or more.", "A Bader charge is not an oxidation state: in a salt it's usually smaller, and in an alloy it also counts how the atoms share the space.", "Our own script averages the atoms' charges, and gives any maximum of the density on a bond between two like atoms of a non-metal or metalloid to those atoms.", "Electrons between the atoms, as in an electride, count as an atom's unless the density has a maximum there."], "values": {"mean_charges_e": {"Ca": 1.3, "Y": 1.43, "In": -1.38}, "charges_of_unlike_sites_e": {"In1": -1.42, "In2": -1.37}, "mean_basin_volumes_Å3": {"Ca": 15.2, "Y": 18.7, "In": 36.4}}, "structure": {"cell": {"a": 3.725, "c": 11.661}, "sites": [["Ca", "1a", 0, 0, 0], ["Y", "2g", 0, 0, 0.3337], ["In", "1d", 0.5, 0.5, 0.5], ["In", "2h", 0.5, 0.5, 0.1697]], "relaxed_in": "r²SCAN", "starting_structure": "a calculated one from the Alexandria database"}, "ground_state": {"method": "r²SCAN", "program": "our DFT code", "energy_above_hull_meV_per_atom": 16, "magnetic_order": "none"}, "run_times": {"this_property": ["Our DFT code, r²SCAN single point with Bader charges (6 atoms, 588 k-points): 13 s on 4 vCPUs (AMD EPYC)."]}}